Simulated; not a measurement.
{"formula": "GdCd3", "space_group": "P6_3/mmc", "property": "orbital make-up of the electronic states", "method": {"name": "r²SCAN, with Löwdin's projections of the states", "program": "our DFT code", "known_error": "In our tests on 61 crystals, our DFT code and VASP agreed within 0.05 eV on a centre and 1 point on a share nine times in ten, but another choice of orbitals often changes a share by 10 to 60% of itself, and typically moves a centre by 0.1 eV, or by 0.3 for an early metal's d and 0.7 for a metal's p."}, "notes": ["Our DFT code projects the states on free atoms' orbitals, made orthogonal by Löwdin's method, and our own script averages over energy, so counts and shares are approximate.", "A shell's centre is the mean energy of the middle 80% of its filled states, over all its element's atoms, and its marks are the means around their 10% and 90% points. Its count includes its share of the bonds, so a formally empty shell has one too.", "In our tests against measurement (in arXiv:1505.05245 and arXiv:2007.11150), r²SCAN put the d states of Zn and Cd 1.6 to 3.2 eV too high.", "r²SCAN puts Gd's filled 4f states about 3 eV too high, and its empty ones too low.", "Energies are from the Fermi level, and states are counted down to −12 eV, or −17 for Gd 5d and Cd 4d. A shell may have gaps between its marks, so its centre is a mean and needn't be a level. Weight in a distant band can pull a mark far out, and the centre too.", "Densities of states are of both spins, and are converged to about 5%, except beside narrow peaks and in dips. Those at the Fermi level are averaged over about 0.1 eV, so beside a steep edge they take in its tail.", "The rest of the states lies in shells that aren't named, such as most elements' outer s, or in no orbital, as between the atoms. Most metals' empty p shells aren't projected on, so their neighbours' counts and shares take in part of that weight.", "The d shell of Gd is wide enough to take in part of the neighbours' states, so its weight in the filled states and at the Fermi level can be too high.", "These states are calculated without spin–orbit coupling, which would split Gd 4f.", "The remaining notes are on the crystal's structure and ground state.", "r²SCAN can choose the wrong magnetic order in a metal."], "structure": {"cell": {"a": 6.649, "c": 4.943}, "sites": [["Gd", "2c", "1/3", "2/3", 0.25], ["Cd", "6h", 0.8405, 0.681, 0.25]], "relaxed_in": "r²SCAN", "starting_structure": "a calculated one from the Materials Project"}, "values": {"filled_shells": {"Gd 5d": {"electrons_per_atom": 3.0, "centre_eV": -1.65, "lower_mark_eV": -5.3, "upper_mark_eV": -0.2}, "Gd 4f": {"electrons_per_atom": 7.0, "centre_eV": -5.79, "lower_mark_eV": -5.8, "upper_mark_eV": -5.7}, "Cd 4d": {"electrons_per_atom": 10.0, "centre_eV": -9.09, "lower_mark_eV": -9.5, "upper_mark_eV": -8.6}}, "states_at_the_fermi_level_per_eV_per_atom": 0.45, "mean_states_per_eV_per_atom_in_ranges_from_the_fermi_level": {"−1.5 to 0 eV": 0.5, "−0.3 to 0 eV": 0.58, "0 to 0.3 eV": 0.45, "0 to 1.5 eV": 1.46}, "shares_at_the_fermi_level_percent": {"Gd 5d": 59, "Cd 4d": 2, "Gd 4f": 2, "the rest": 38}, "states_at_the_fermi_level_per_eV_per_atom_of_its_element": {"Gd 5d": 1.05, "Gd 4f": 0.029, "Cd 4d": 0.01}}, "ground_state": {"method": "r²SCAN", "program": "our DFT code", "energy_above_hull_meV_per_atom": 0, "magnetic_order": "antiferromagnetic"}, "notes_on_the_results": {"notes": ["Within 1.5 eV of the Fermi level the density of states, per eV and atom and averaged over about 0.1 eV, is highest (6.66) at +1.35 eV. It stays above half of that from +1.27 to +1.48 eV. Within 1.5 eV of the Fermi level it is lowest (0.36) at −1.45 eV."]}, "run_times": {"this_property": ["Our DFT code, r²SCAN single point with density of states (8 atoms, 252 k-points, 1,872-point k-mesh for the density of states, spin-polarised): 53 s on 16 vCPUs (AMD EPYC)."]}}